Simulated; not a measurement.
{"formula": "FeNi3", "space_group": "I4/mmm", "property": "plasma frequency and Fermi velocity", "method": {"name": "r²SCAN", "program": "The DFT code and BoltzTraP2 26.3.1", "known_error": "In our tests on 28 metals, its plasma frequencies missed the measured ones by 13% in the median and were mostly too high, most of all in the magnets Fe and FeSn, at 1.7 and 2.6 times the measured."}, "notes": ["BoltzTraP2 interpolated the bands from 2555 irreducible k-points. The sums over the Fermi surface are at 300 K, without spin–orbit coupling. The plasma frequency is Drude's, unscreened. All electrons are taken to have one mean free path λ, which isn't calculated. Correlations that make electrons heavier are left out.", "These are the figures of the magnetic order that is given, and can change much with that order.", "The remaining notes are on the crystal's structure and ground state.", "r²SCAN puts the magnetic metals Cr, Fe and Co too low in energy beside many of their compounds, so one that has been made can seem unstable, most of all where that element is among its competing phases.", "r²SCAN can give a metal moments that are too large, or that the real one lacks, and can choose the wrong order."], "structure": {"cell": {"a": 3.514, "c": 7.02}, "sites": [["Fe", "2a", 0, 0, 0], ["Ni", "2b", 0, 0, 0.5], ["Ni", "4d", 0, 0.5, 0.25]], "relaxed_in": "r²SCAN", "starting_structure": "a calculated one from the Materials Project"}, "values": {"plasma_frequency_eV": 6.34, "rms_fermi_velocity_1e5_m_per_s": 3.98, "resistivity_times_mean_free_path_1e-16_ohm_m2": 8.14, "lowest_plasma_frequency_eV": 6.31, "highest_plasma_frequency_eV": 6.4, "resistivity_times_mean_free_path_along_best_axis_1e-16_ohm_m2": 7.56, "resistivity_times_mean_free_path_along_worst_axis_1e-16_ohm_m2": 8.46, "spin_polarisation_of_current_percent": 76}, "ground_state": {"method": "r²SCAN", "program": "dft", "energy_above_hull_meV_per_atom": 32, "magnetic_order": "ferromagnetic"}, "notes_on_the_results": {"notes": ["The plasma frequency is 6.31 eV in the ab plane and 6.40 along c, with a root mean square of 6.34.", "The resistivity times λ is 8.46 × 10⁻¹⁶ Ω m² in the ab plane and 7.56 along c, with a harmonic mean of 8.14.", "The mean plasma frequency is 5.95 eV for the majority spin and 2.19 eV for the minority spin, which add in squares. In these sums the two spins have 0.14 and 0.91 states per eV and atom, with root-mean-square velocities of 10.3 and 1.47 × 10⁵ m/s. With one relaxation time, the current's spin polarisation is 76%, in favour of the majority spin.", "The remaining notes are on the crystal's structure and ground state.", "The crystal lies 32 meV per atom above another structure of this formula, a measured one (COD 9013941) in space group Pm-3m."]}, "run_times": {"this_property": ["r²SCAN single point with band energies, 11 runs (4 atoms, 4,800 k-points, spin-polarised): from 8 s (bands at 183 k-points) to 17 s (bands at 639 k-points) on 16 vCPUs (AMD EPYC), summing to 2.4 min.", "BoltzTraP2, band interpolation and Boltzmann transport, 4 runs (4 atoms, 10 bands): from 22 s (183 irreducible k-points) to 59 s (2,555 irreducible k-points) on 4 vCPUs (Intel Xeon), summing to 2.2 min.", "Together these used 47 vCPU-minutes."]}}